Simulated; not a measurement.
{"formula": "C26H18N8O6", "space_group": "P-1", "property": "band gap", "method": {"name": "HSE06, without phonons or spin–orbit coupling, but for the values that name the coupling", "program": "dft", "known_error": ""}, "notes": ["HSE06's band edges were sought on its k-mesh, at points where the ground state's bands lie at or near their edges, and where its own levels pointed to a narrower gap. So a place that symmetry doesn't fix is usually taken from those bands, and is only rough.", "Coordinates of k are in the reciprocal axes of the conventional cell."], "structure": {"cell": {"a": 6.777, "b": 8.982, "c": 9.957, "alpha": 77.45, "beta": 81.47, "gamma": 68.58}, "sites": [["C", "2i", 0.0396, 0.2197, 0.1909], ["C", "2i", -0.0037, 0.7137, 0.9459], ["C", "2i", 0.0638, 0.2588, 0.8066], ["C", "2i", 0.0998, 0.1907, 0.953], ["C", "2i", 0.1723, 0.0585, 0.2217], ["C", "2i", 0.1777, 0.1488, 0.6997], ["C", "2i", 0.2295, 0.029, -0.0059], ["C", "2i", 0.3108, 0.9806, 0.7507], ["C", "2i", 0.3313, 0.9211, 0.8925], ["C", "2i", 0.416, 0.8744, 0.6585], ["C", "2i", 0.4368, 0.4678, 0.5582], ["C", "2i", 0.4637, 0.3333, 0.1475], ["C", "2i", 0.4649, 0.2839, 0.2903], ["H", "2i", 0.034, 0.7105, 0.7276], ["H", "2i", 0.0989, 0.5891, 0.9759], ["H", "2i", 0.206, 0.0005, 0.3276], ["H", "2i", 0.1336, 0.4794, 0.6253], ["H", "2i", 0.1571, 0.6201, 0.4824], ["H", "2i", 0.3795, 0.4592, 0.1051], ["H", "2i", 0.4025, 0.9176, 0.5487], ["H", "2i", 0.3734, 0.3694, 0.3569], ["H", "2i", 0.5272, 0.2192, 0.8186], ["O", "2i", 0.0543, 0.6031, 0.2316], ["O", "2i", 0.1485, 0.2009, 0.5778], ["O", "2i", 0.4192, 0.305, 0.7593], ["N", "2i", 0.2233, 0.5416, 0.5666], ["N", "2i", 0.2649, 0.9653, 0.1267], ["N", "2i", 0.4393, 0.766, 0.9423], ["N", "2i", 0.4521, 0.6525, 0.3543]], "relaxed_in": "r²SCAN+rVV10", "starting_structure": "a measured one from the Crystallography Open Database"}, "values": {"band_gap_eV": 1.74, "gap_type": "indirect, but nearly direct", "valence_top_at": "zone-boundary point k = (0.5, 0, 0)", "conduction_bottom_at": "near k = (0.56, 0.28, 0.44)", "least_direct_gap_eV": 1.76, "least_direct_gap_at": "zone-boundary point k = (0.5, 0, 0.5)", "band_gap_with_spin_orbit_eV": 1.74}, "ground_state": {"method": "r²SCAN+rVV10", "program": "dft", "energy_above_hull_meV_per_atom": 308, "band_gap_eV": 0.94, "magnetic_order": "none"}, "notes_on_the_results": {"notes": ["Spin–orbit coupling doesn't change the gap in r²SCAN on this structure, and so is taken not to change HSE06's.", "The remaining notes are on the crystal's structure and ground state.", "Its volume ends 6% smaller than in the measured structure from which it began. The calculation leaves out thermal and zero-point expansion."]}, "run_times": {"this_property": ["HSE06 single point with band energies (58 atoms, 24 k-points, bands at 6 k-points): 38 s on 32 vCPUs (Intel Xeon).", "r²SCAN single point, 2 runs (58 atoms): 5 s (24 k-points) and 24 s (80 k-points) on 16 vCPUs.", "r²SCAN single point with band energies, 3 runs (58 atoms, 48 k-points): from 15 s (bands at 15 k-points) to 21 s (bands at 60 k-points) on 16 vCPUs, summing to 52 s.", "r²SCAN+SOC single point with band energies (58 atoms, 36 k-points, with a search for the band edges over many further k-points): 19 s on 16 vCPUs (AMD EPYC).", "Together these used 47 vCPU-minutes.", "Of these, the runs added for a study of the band edges with spin–orbit coupling (methods run: r²SCAN, r²SCAN+SOC) used 27 vCPU-minutes.", "A calculation may also rest on runs that weren't added for it."]}}